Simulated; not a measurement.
{"material": "amorphous AlYO₃ on 4H-SiC", "family": "amorphous insulators on GaN and silicon carbide", "design": {"channel": "4H-SiC", "host": "Y", "guest": "Al", "share": 0.5, "nitrogen": 0}, "what": "one periodic stack of amorphous AlYO₃ and 4H-SiC(0001), with two interfaces", "formula": "Al20Y20C120H24O72Si120", "method": "Quenched from the melt with the learned potential PET-MAD, and partly relaxed in r²SCAN with the channel's inner planes held. The barriers use this stack's line-up, HSE06 edges for the channel, and dielectric-dependent PBE0 edges for the vibrating glass. The channel is two mirrored halves, whose backs are capped with hydrogen and face each other across a gap.", "check_against_measurements": {"summary": "Barriers for holes were compared with 18 photoemission values from three groups, mostly of simple oxides on GaN. A change of insulator within one group's values was 0.63 eV off, against 1.03 eV for predicting no change, but among the metal oxides alone it was hardly better than predicting no change. Barriers for electrons failed the same check (1.6 eV off, no better than no change), and oxynitrides, the interface's own dipole and the other properties are unchecked.", "properties": {"barrier for holes": {"bar": "missed, with an error in a change of 0.63 eV, where 0.5 was allowed and predicting no change gives 1.03", "least_change_taken_as_resolved": "0.65 eV"}}, "failed": {"barrier for electrons": "an error in a change of 1.63 eV, against a bar of 0.50 and 1.60 for predicting no change"}}, "known_limit": "Against 12 measured cases on GaN and SiC, ten of this method's conduction edges were within about 0.8 eV, as often high as low. MgO's was about 3 eV too low, and that of an oxide of Al and Ti 1.5 eV too high. So a change in the barrier for electrons between insulators was no better than predicting none.", "caveats": ["By our own rule, a cell is partly crystallised if its cations' strongest Bragg peak is over half a perfect crystal's. Glassy ones have 0.15 to 0.4 of it, and some lie between.", "The hybrid's gaps of these glasses can miss those of real films by about 2 eV either way. Silica's is 9.9 eV against a measured 8.9 (Afanas'ev and Stesmans, 2000), and MgO's barriers on GaN are 2.3 eV for holes and 0.1 for electrons, against a measured 1.2 and 2.8 (Supardan and colleagues, 2019)."], "against_photoemission": "This very pair wasn't compared. In the check's Al₂O₃ on 4H-SiC, the insulator's conduction edge over the channel's valence edge is 0.82 eV below one group's measured value, and the barrier for holes is 0.71 eV above one group's measured value. In the check's Al₂Hf₂O₇ on 4H-SiC, the insulator's conduction edge over the channel's valence edge is 0.24 eV below one group's measured value, and the barrier for holes is 1.01 eV above one group's measured value. This design may miss by another amount.", "quench_ps": 13.8, "partly_crystallised": false, "strongest_bragg_peak_of_the_cations": 0.177, "barriers_ev": {"electrons": 1.035, "holes": 2.245}, "r2scan_gap_at_one_k_point_ev": 2.629, "largest_force_left_ev_angstrom": 0.109, "structure_from_learned_potential": {"lattice_angstrom": [[9.228, 5.328, 0.0], [-9.228, 5.328, 0.0], [0.0, 0.0, 45.384]], "sites_fractional": [["Si", 0.9982, 0.5012, 0.6013], ["Si", 0.1674, 0.8328, 0.603], ["Si", 0.999, 0.0012, 0.6051], ["Si", 0.1668, 0.3352, 0.6029], ["Si", 0.3334, 0.668, 0.6031], ["Si", 0.3331, 0.1683, 0.6058], ["Si", 0.4956, 0.5029, 0.6041], ["Si", 0.6686, 0.8358, 0.6052], ["Si", 0.4975, 0.9975, 0.6051], ["Si", 0.6641, 0.3356, 0.6035], ["Si", 0.8351, 0.6724, 0.6033], ["Si", 0.834, 0.168, 0.6026], ["C", 0.1666, 0.6664, 0.5891], ["C", 0.3332, 0.0014, 0.5908], ["C", 0.166, 0.167, 0.5909], ["C", 0.3316, 0.5019, 0.5892], ["C", 0.5009, 0.8338, 0.5904], ["C", 0.4987, 0.3359, 0.5907], ["C", 0.6662, 0.6678, 0.5907], ["C", 0.8338, 0.0017, 0.59], ["C", 0.6645, 0.1672, 0.5909], ["C", 0.8311, 0.5023, 0.5895], ["C", 0.0019, 0.8367, 0.5898], ["C", 0.9998, 0.335, 0.5891], ["Si", 0.1669, 0.6666, 0.5477], ["Si", 0.3333, 0.0005, 0.5488], ["Si", 0.1664, 0.1662, 0.5489], ["Si", 0.3332, 0.5005, 0.548], ["Si", 0.5005, 0.8335, 0.5486], ["Si", 0.4997, 0.3337, 0.5487], ["Si", 0.6665, 0.6668, 0.5487], ["Si", 0.8333, 0.0001, 0.5485], ["Si", 0.6657, 0.1663, 0.5486], ["Si", 0.8324, 0.5004, 0.5479], ["Si", 0.0005, 0.8344, 0.5483], ["Si", 0.0002, 0.3335, 0.5478], ["C", 0.1667, 0.5, 0.5346], ["C", 0.3333, 0.8333, 0.5346], ["C", 0.1667, 1.0, 0.5346], ["C", 0.3333, 0.3333, 0.5346], ["C", 0.5, 0.6667, 0.5346], ["C", 0.5, 0.1667, 0.5346], ["C", 0.6667, 0.5, 0.5346], ["C", 0.8333, 0.8333, 0.5346], ["C", 0.6667, 1.0, 0.5346], ["C", 0.8333, 0.3333, 0.5346], ["C", 0.0, 0.6667, 0.5346], ["C", 0.0, 0.1667, 0.5346], ["Si", 0.1667, 0.5, 0.4929], ["Si", 0.3333, 0.8333, 0.4929], ["Si", 0.1667, 1.0, 0.4929], ["Si", 0.3333, 0.3333, 0.4929], ["Si", 0.5, 0.6667, 0.4929], ["Si", 0.5, 0.1667, 0.4929], ["Si", 0.6667, 0.5, 0.4929], ["Si", 0.8333, 0.8333, 0.4929], ["Si", 0.6667, 1.0, 0.4929], ["Si", 0.8333, 0.3333, 0.4929], ["Si", 0.0, 0.6667, 0.4929], ["Si", 0.0, 0.1667, 0.4929], ["C", 0.1667, 0.6667, 0.479], ["C", 0.3333, 0.0, 0.479], ["C", 0.1667, 0.1667, 0.479], ["C", 0.3333, 0.5, 0.479], ["C", 0.5, 0.8333, 0.479], ["C", 0.5, 0.3333, 0.479], ["C", 0.6667, 0.6667, 0.479], ["C", 0.8333, 0.0, 0.479], ["C", 0.6667, 0.1667, 0.479], ["C", 0.8333, 0.5, 0.479], ["C", 0.0, 0.8333, 0.479], ["C", 0.0, 0.3333, 0.479], ["Si", 0.1667, 0.6667, 0.4374], ["Si", 0.3333, 0.0, 0.4374], ["Si", 0.1667, 0.1667, 0.4374], ["Si", 0.3333, 0.5, 0.4374], ["Si", 0.5, 0.8333, 0.4374], ["Si", 0.5, 0.3333, 0.4374], ["Si", 0.6667, 0.6667, 0.4374], ["Si", 0.8333, 0.0, 0.4374], ["Si", 0.6667, 0.1667, 0.4374], ["Si", 0.8333, 0.5, 0.4374], ["Si", 0.0, 0.8333, 0.4374], ["Si", 0.0, 0.3333, 0.4374], ["C", 1.0, 0.5, 0.4236], ["C", 0.1667, 0.8333, 0.4236], ["C", 0.0, 0.0, 0.4236], ["C", 0.1667, 0.3333, 0.4236], ["C", 0.3333, 0.6667, 0.4236], ["C", 0.3333, 0.1667, 0.4236], ["C", 0.5, 0.5, 0.4236], ["C", 0.6667, 0.8333, 0.4236], ["C", 0.5, 1.0, 0.4236], ["C", 0.6667, 0.3333, 0.4236], ["C", 0.8333, 0.6667, 0.4236], ["C", 0.8333, 0.1667, 0.4236], ["Si", 1.0, 0.5, 0.3819], ["Si", 0.1667, 0.8333, 0.3819], ["Si", 0.0, 0.0, 0.3819], ["Si", 0.1667, 0.3333, 0.3819], ["Si", 0.3333, 0.6667, 0.3819], ["Si", 0.3333, 0.1667, 0.3819], ["Si", 0.5, 0.5, 0.3819], ["Si", 0.6667, 0.8333, 0.3819], ["Si", 0.5, 1.0, 0.3819], ["Si", 0.6667, 0.3333, 0.3819], ["Si", 0.8333, 0.6667, 0.3819], ["Si", 0.8333, 0.1667, 0.3819], ["C", 0.1667, 0.6667, 0.368], ["C", 0.3333, 0.0, 0.368], ["C", 0.1667, 0.1667, 0.368], ["C", 0.3333, 0.5, 0.368], ["C", 0.5, 0.8333, 0.368], ["C", 0.5, 0.3333, 0.368], ["C", 0.6667, 0.6667, 0.368], ["C", 0.8333, 0.0, 0.368], ["C", 0.6667, 0.1667, 0.368], ["C", 0.8333, 0.5, 0.368], ["C", 0.0, 0.8333, 0.368], ["C", 0.0, 0.3333, 0.368], ["H", 0.1667, 0.6667, 0.3444], ["H", 0.3333, 0.0, 0.3444], ["H", 0.1667, 0.1667, 0.3444], ["H", 0.3333, 0.5, 0.3444], ["H", 0.5, 0.8333, 0.3444], ["H", 0.5, 0.3333, 0.3444], ["H", 0.6667, 0.6667, 0.3444], ["H", 0.8333, 0.0, 0.3444], ["H", 0.6667, 0.1667, 0.3444], ["H", 0.8333, 0.5, 0.3444], ["H", 0.0, 0.8333, 0.3444], ["H", 0.0, 0.3333, 0.3444], ["Si", 0.9995, 0.505, 0.0009], ["Si", 0.1693, 0.8356, 0.0015], ["Si", 0.0052, 0.0022, 0.998], ["Si", 0.1673, 0.3366, 0.0006], ["Si", 0.3338, 0.6676, 0.9998], ["Si", 0.3395, 0.1701, 0.9988], ["Si", 0.5028, 0.5022, 0.9994], ["Si", 0.665, 0.8323, 0.9993], ["Si", 0.5024, 0.0013, 0.0001], ["Si", 0.6698, 0.3387, 0.9992], ["Si", 0.8401, 0.6763, 0.0006], ["Si", 0.8382, 0.1699, 0.9993], ["C", 0.1681, 0.6685, 0.0144], ["C", 0.337, 0.0034, 0.0139], ["C", 0.1703, 0.1696, 0.0124], ["C", 0.3351, 0.5018, 0.0132], ["C", 0.5005, 0.8346, 0.0139], ["C", 0.5027, 0.3356, 0.0136], ["C", 0.6682, 0.6687, 0.0137], ["C", 0.8364, 0.0017, 0.0122], ["C", 0.6702, 0.1695, 0.0123], ["C", 0.8337, 0.5045, 0.014], ["C", 0.0058, 0.8402, 0.0144], ["C", 0.0009, 0.336, 0.0141], ["Si", 0.1669, 0.6669, 0.0557], ["Si", 0.3341, 0.0009, 0.0555], ["Si", 0.1672, 0.1668, 0.0549], ["Si", 0.3338, 0.5004, 0.0553], ["Si", 0.5, 0.8335, 0.0554], ["Si", 0.5005, 0.3338, 0.0552], ["Si", 0.6667, 0.6668, 0.0553], ["Si", 0.8341, 0.0003, 0.0548], ["Si", 0.6673, 0.1671, 0.055], ["Si", 0.8329, 0.5007, 0.0555], ["Si", 0.0009, 0.8348, 0.0557], ["Si", 0.9999, 0.3335, 0.0556], ["C", 0.1667, 0.5, 0.0692], ["C", 0.3333, 0.8333, 0.0692], ["C", 0.1667, 1.0, 0.0692], ["C", 0.3333, 0.3333, 0.0692], ["C", 0.5, 0.6667, 0.0692], ["C", 0.5, 0.1667, 0.0692], ["C", 0.6667, 0.5, 0.0692], ["C", 0.8333, 0.8333, 0.0692], ["C", 0.6667, 1.0, 0.0692], ["C", 0.8333, 0.3333, 0.0692], ["C", 0.0, 0.6667, 0.0692], ["C", 0.0, 0.1667, 0.0692], ["Si", 0.1667, 0.5, 0.111], ["Si", 0.3333, 0.8333, 0.111], ["Si", 0.1667, 1.0, 0.111], ["Si", 0.3333, 0.3333, 0.111], ["Si", 0.5, 0.6667, 0.111], ["Si", 0.5, 0.1667, 0.111], ["Si", 0.6667, 0.5, 0.111], ["Si", 0.8333, 0.8333, 0.111], ["Si", 0.6667, 1.0, 0.111], ["Si", 0.8333, 0.3333, 0.111], ["Si", 0.0, 0.6667, 0.111], ["Si", 0.0, 0.1667, 0.111], ["C", 0.1667, 0.6667, 0.1249], ["C", 0.3333, 0.0, 0.1249], ["C", 0.1667, 0.1667, 0.1249], ["C", 0.3333, 0.5, 0.1249], ["C", 0.5, 0.8333, 0.1249], ["C", 0.5, 0.3333, 0.1249], ["C", 0.6667, 0.6667, 0.1249], ["C", 0.8333, 0.0, 0.1249], ["C", 0.6667, 0.1667, 0.1249], ["C", 0.8333, 0.5, 0.1249], ["C", 0.0, 0.8333, 0.1249], ["C", 0.0, 0.3333, 0.1249], ["Si", 0.1667, 0.6667, 0.1664], ["Si", 0.3333, 0.0, 0.1664], ["Si", 0.1667, 0.1667, 0.1664], ["Si", 0.3333, 0.5, 0.1664], ["Si", 0.5, 0.8333, 0.1664], ["Si", 0.5, 0.3333, 0.1664], ["Si", 0.6667, 0.6667, 0.1664], ["Si", 0.8333, 0.0, 0.1664], ["Si", 0.6667, 0.1667, 0.1664], ["Si", 0.8333, 0.5, 0.1664], ["Si", 0.0, 0.8333, 0.1664], ["Si", 0.0, 0.3333, 0.1664], ["C", 1.0, 0.5, 0.1802], ["C", 0.1667, 0.8333, 0.1802], ["C", 0.0, 0.0, 0.1802], ["C", 0.1667, 0.3333, 0.1802], ["C", 0.3333, 0.6667, 0.1802], ["C", 0.3333, 0.1667, 0.1802], ["C", 0.5, 0.5, 0.1802], ["C", 0.6667, 0.8333, 0.1802], ["C", 0.5, 1.0, 0.1802], ["C", 0.6667, 0.3333, 0.1802], ["C", 0.8333, 0.6667, 0.1802], ["C", 0.8333, 0.1667, 0.1802], ["Si", 1.0, 0.5, 0.2219], ["Si", 0.1667, 0.8333, 0.2219], ["Si", 0.0, 0.0, 0.2219], ["Si", 0.1667, 0.3333, 0.2219], ["Si", 0.3333, 0.6667, 0.2219], ["Si", 0.3333, 0.1667, 0.2219], ["Si", 0.5, 0.5, 0.2219], ["Si", 0.6667, 0.8333, 0.2219], ["Si", 0.5, 1.0, 0.2219], ["Si", 0.6667, 0.3333, 0.2219], ["Si", 0.8333, 0.6667, 0.2219], ["Si", 0.8333, 0.1667, 0.2219], ["C", 0.1667, 0.6667, 0.2358], ["C", 0.3333, 0.0, 0.2358], ["C", 0.1667, 0.1667, 0.2358], ["C", 0.3333, 0.5, 0.2358], ["C", 0.5, 0.8333, 0.2358], ["C", 0.5, 0.3333, 0.2358], ["C", 0.6667, 0.6667, 0.2358], ["C", 0.8333, 0.0, 0.2358], ["C", 0.6667, 0.1667, 0.2358], ["C", 0.8333, 0.5, 0.2358], ["C", 0.0, 0.8333, 0.2358], ["C", 0.0, 0.3333, 0.2358], ["H", 0.1667, 0.6667, 0.2594], ["H", 0.3333, 0.0, 0.2594], ["H", 0.1667, 0.1667, 0.2594], ["H", 0.3333, 0.5, 0.2594], ["H", 0.5, 0.8333, 0.2594], ["H", 0.5, 0.3333, 0.2594], ["H", 0.6667, 0.6667, 0.2594], ["H", 0.8333, 0.0, 0.2594], ["H", 0.6667, 0.1667, 0.2594], ["H", 0.8333, 0.5, 0.2594], ["H", 0.0, 0.8333, 0.2594], ["H", 0.0, 0.3333, 0.2594], ["Al", 0.4928, 0.4987, 0.7682], ["O", 0.86, 0.6937, 0.6399], ["O", 0.0237, 0.536, 0.8646], ["O", 0.1635, 0.803, 0.6388], ["O", 0.8821, 0.4488, 0.8113], ["Al", 0.3084, 0.501, 0.6601], ["Al", 0.9385, 0.4992, 0.8994], ["O", 0.1816, 0.836, 0.965], ["O", 0.8004, 0.1899, 0.8443], ["O", 0.0365, 0.4104, 0.9125], ["O", 0.6689, 0.3416, 0.9629], ["O", 0.0238, 0.0145, 0.7883], ["Y", 0.5309, 0.4756, 0.8716], ["O", 0.1202, 0.1859, 0.8529], ["O", 0.4355, 0.7775, 0.6951], ["Y", 0.5223, 0.1791, 0.9306], ["Y", 0.8194, 0.6366, 0.7276], ["O", 0.4089, 0.2626, 0.8494], ["O", 0.2401, 0.4745, 0.8241], ["O", 0.0269, 0.754, 0.8259], ["O", 0.6585, 0.8309, 0.9637], ["O", 0.3547, 0.9324, 0.7425], ["Y", 0.3209, 0.338, 0.933], ["Y", 0.4865, 0.3368, 0.6715], ["O", 0.2368, 0.1273, 0.9069], ["Al", 0.3658, 0.8324, 0.6627], ["O", 0.17, 0.0325, 0.729], ["O", 0.6757, 0.3414, 0.6409], ["O", 0.9277, 0.9127, 0.8973], ["O", 0.3303, 0.666, 0.6404], ["O", 0.8732, 0.3163, 0.6895], ["Al", 0.0061, 0.3563, 0.9492], ["Y", 0.1663, 0.921, 0.7693], ["Al", 0.3048, 0.7812, 0.7194], ["O", 0.1664, 0.6134, 0.7322], ["Al", 0.9242, 0.5759, 0.8393], ["O", 0.0932, 0.2755, 0.7241], ["Y", 0.0122, 0.2054, 0.6761], ["O", 0.3588, 0.816, 0.848], ["O", 0.8469, 0.1925, 0.6387], ["Al", 0.3331, 0.8283, 0.9498], ["O", 0.38, 0.3244, 0.7856], ["Al", 0.824, 0.2618, 0.8074], ["O", 0.2323, 0.9576, 0.8631], ["O", 0.6626, 0.205, 0.7869], ["Al", 0.3698, 0.9262, 0.8783], ["O", 0.8585, 0.6989, 0.9653], ["O", 0.5689, 0.6398, 0.7965], ["Al", 0.2531, 0.4459, 0.7191], ["Al", 0.012, 0.489, 0.7072], ["Al", 0.8282, 0.334, 0.6541], ["O", 0.4888, 0.9914, 0.963], ["Al", 0.723, 0.1856, 0.8801], ["O", 0.9667, 0.6156, 0.6912], ["Y", 0.0384, 0.5536, 0.7748], ["O", 0.372, 0.5374, 0.7487], ["O", 0.6242, 0.4801, 0.7486], ["O", 0.9926, 0.4959, 0.9651], ["O", 0.3436, 0.1792, 0.6412], ["O", 0.8587, 0.1825, 0.9619], ["Al", 0.3205, 0.0314, 0.7134], ["O", 0.7633, 0.3435, 0.8998], ["Y", 0.1641, 0.2532, 0.8041], ["Y", 0.7032, 0.5472, 0.9362], ["Y", 0.6842, 0.2243, 0.737], ["O", 0.6847, 0.8382, 0.6405], ["Y", 0.9472, 0.0696, 0.7459], ["O", 0.1642, 0.4847, 0.6866], ["Y", 0.6543, 0.8393, 0.7148], ["O", 0.8677, 0.9889, 0.692], ["O", 0.1545, 0.3411, 0.9636], ["O", 0.977, 0.5014, 0.6382], ["Y", 0.3919, 0.6866, 0.8113], ["O", 0.2329, 0.7399, 0.7953], ["O", 0.7339, 0.0553, 0.7358], ["O", 0.3329, 0.4546, 0.8911], ["O", 0.789, 0.0827, 0.8977], ["O", 0.7896, 0.8213, 0.7503], ["O", 0.5339, 0.0857, 0.8841], ["O", 0.3491, 0.1734, 0.9625], ["Y", 0.1481, 0.4183, 0.8688], ["O", 0.9854, 0.9948, 0.6412], ["Y", 0.0942, 0.8978, 0.9257], ["O", 0.5016, 0.4973, 0.9633], ["Al", 0.828, 0.8499, 0.6627], ["O", 0.4847, 0.9769, 0.6406], ["O", 0.799, 0.8264, 0.8443], ["Y", 0.8183, 0.9737, 0.9355], ["O", 0.7687, 0.5709, 0.8536], ["O", 0.9658, 0.7115, 0.7668], ["O", 0.883, 0.441, 0.7382], ["O", 0.4701, 0.5013, 0.6397], ["O", 0.1709, 0.347, 0.6389], ["Al", 0.2505, 0.1332, 0.8683], ["Al", 0.828, 0.734, 0.8779], ["O", 0.9284, 0.661, 0.9056], ["Y", 0.8876, 0.0348, 0.8608], ["O", 0.9676, 0.2574, 0.7885], ["Al", 0.0014, 0.6701, 0.6554], ["O", 0.3051, 0.0156, 0.8074], ["O", 0.3582, 0.424, 0.6906], ["O", 0.6691, 0.6628, 0.8995], ["O", 0.3306, 0.6773, 0.9638], ["O", 0.7373, 0.7117, 0.6905], ["O", 0.2706, 0.8771, 0.6897], ["Al", 0.2222, 0.8495, 0.8285], ["O", 0.0093, 1.0, 0.9612], ["Y", 0.4847, 0.2228, 0.8078], ["Y", 0.8263, 0.7725, 0.7977], ["O", 0.4894, 0.1884, 0.706], ["O", 0.3055, 0.8682, 0.9141], ["O", 0.5192, 0.3633, 0.9117]]}, "structure_after_r2scan": {"lattice_angstrom": [[9.228, 5.328, 0.0], [-9.228, 5.328, 0.0], [0.0, 0.0, 45.384]], "sites_fractional": [["Si", 0.9973, 0.498, 0.6011], ["Si", 0.1657, 0.8298, 0.6031], ["Si", 0.9975, 0.9984, 0.6048], ["Si", 0.1651, 0.3322, 0.6032], ["Si", 0.3315, 0.6641, 0.6033], ["Si", 0.3315, 0.1652, 0.6059], ["Si", 0.4942, 0.4997, 0.6045], ["Si", 0.6671, 0.8323, 0.6053], ["Si", 0.4953, 0.9938, 0.6055], ["Si", 0.6633, 0.3326, 0.6035], ["Si", 0.8343, 0.6695, 0.603], ["Si", 0.8316, 0.1643, 0.6023], ["C", 0.1657, 0.6639, 0.5892], ["C", 0.3317, 0.9986, 0.591], ["C", 0.165, 0.1649, 0.591], ["C", 0.3303, 0.499, 0.5894], ["C", 0.4994, 0.8307, 0.5907], ["C", 0.4978, 0.3333, 0.591], ["C", 0.6649, 0.6648, 0.5908], ["C", 0.8318, 0.9986, 0.59], ["C", 0.6624, 0.164, 0.5909], ["C", 0.8303, 0.4998, 0.5895], ["C", 0.0009, 0.8342, 0.5897], ["C", 0.9986, 0.332, 0.5892], ["Si", 0.1668, 0.6661, 0.5478], ["Si", 0.3329, 0.9999, 0.549], ["Si", 0.1663, 0.1659, 0.5489], ["Si", 0.3329, 0.5, 0.5481], ["Si", 0.5002, 0.8328, 0.5488], ["Si", 0.4996, 0.3333, 0.5489], ["Si", 0.6662, 0.6661, 0.5488], ["Si", 0.833, 0.9995, 0.5485], ["Si", 0.6651, 0.1655, 0.5487], ["Si", 0.8322, 0.5, 0.548], ["Si", 0.0005, 0.8341, 0.5483], ["Si", 0.0001, 0.3331, 0.5478], ["C", 0.1667, 0.5, 0.5346], ["C", 0.3333, 0.8333, 0.5346], ["C", 0.1667, 1.0, 0.5346], ["C", 0.3333, 0.3333, 0.5346], ["C", 0.5, 0.6667, 0.5346], ["C", 0.5, 0.1667, 0.5346], ["C", 0.6667, 0.5, 0.5346], ["C", 0.8333, 0.8333, 0.5346], ["C", 0.6667, 1.0, 0.5346], ["C", 0.8333, 0.3333, 0.5346], ["C", 0.0, 0.6667, 0.5346], ["C", 0.0, 0.1667, 0.5346], ["Si", 0.1667, 0.5, 0.4929], ["Si", 0.3333, 0.8333, 0.4929], ["Si", 0.1667, 1.0, 0.4929], ["Si", 0.3333, 0.3333, 0.4929], ["Si", 0.5, 0.6667, 0.4929], ["Si", 0.5, 0.1667, 0.4929], ["Si", 0.6667, 0.5, 0.4929], ["Si", 0.8333, 0.8333, 0.4929], ["Si", 0.6667, 1.0, 0.4929], ["Si", 0.8333, 0.3333, 0.4929], ["Si", 0.0, 0.6667, 0.4929], ["Si", 0.0, 0.1667, 0.4929], ["C", 0.1667, 0.6667, 0.479], ["C", 0.3333, 0.0, 0.479], ["C", 0.1667, 0.1667, 0.479], ["C", 0.3333, 0.5, 0.479], ["C", 0.5, 0.8333, 0.479], ["C", 0.5, 0.3333, 0.479], ["C", 0.6667, 0.6667, 0.479], ["C", 0.8333, 0.0, 0.479], ["C", 0.6667, 0.1667, 0.479], ["C", 0.8333, 0.5, 0.479], ["C", 0.0, 0.8333, 0.479], ["C", 0.0, 0.3333, 0.479], ["Si", 0.1667, 0.6667, 0.4374], ["Si", 0.3333, 0.0, 0.4374], ["Si", 0.1667, 0.1667, 0.4374], ["Si", 0.3333, 0.5, 0.4374], ["Si", 0.5, 0.8333, 0.4374], ["Si", 0.5, 0.3333, 0.4374], ["Si", 0.6667, 0.6667, 0.4374], ["Si", 0.8333, 0.0, 0.4374], ["Si", 0.6667, 0.1667, 0.4374], ["Si", 0.8333, 0.5, 0.4374], ["Si", 0.0, 0.8333, 0.4374], ["Si", 0.0, 0.3333, 0.4374], ["C", 1.0, 0.5, 0.4236], ["C", 0.1667, 0.8333, 0.4236], ["C", 0.0, 0.0, 0.4236], ["C", 0.1667, 0.3333, 0.4236], ["C", 0.3333, 0.6667, 0.4236], ["C", 0.3333, 0.1667, 0.4236], ["C", 0.5, 0.5, 0.4236], ["C", 0.6667, 0.8333, 0.4236], ["C", 0.5, 1.0, 0.4236], ["C", 0.6667, 0.3333, 0.4236], ["C", 0.8333, 0.6667, 0.4236], ["C", 0.8333, 0.1667, 0.4236], ["Si", 1.0, 0.5, 0.3819], ["Si", 0.1667, 0.8333, 0.3819], ["Si", 0.0, 0.0, 0.3819], ["Si", 0.1667, 0.3333, 0.3819], ["Si", 0.3333, 0.6667, 0.3819], ["Si", 0.3333, 0.1667, 0.3819], ["Si", 0.5, 0.5, 0.3819], ["Si", 0.6667, 0.8333, 0.3819], ["Si", 0.5, 1.0, 0.3819], ["Si", 0.6667, 0.3333, 0.3819], ["Si", 0.8333, 0.6667, 0.3819], ["Si", 0.8333, 0.1667, 0.3819], ["C", 0.1667, 0.6667, 0.368], ["C", 0.3333, 0.0, 0.368], ["C", 0.1667, 0.1667, 0.368], ["C", 0.3333, 0.5, 0.368], ["C", 0.5, 0.8333, 0.368], ["C", 0.5, 0.3333, 0.368], ["C", 0.6667, 0.6667, 0.368], ["C", 0.8333, 0.0, 0.368], ["C", 0.6667, 0.1667, 0.368], ["C", 0.8333, 0.5, 0.368], ["C", 0.0, 0.8333, 0.368], ["C", 0.0, 0.3333, 0.368], ["H", 0.1667, 0.6667, 0.3444], ["H", 0.3333, 0.0, 0.3444], ["H", 0.1667, 0.1667, 0.3444], ["H", 0.3333, 0.5, 0.3444], ["H", 0.5, 0.8333, 0.3444], ["H", 0.5, 0.3333, 0.3444], ["H", 0.6667, 0.6667, 0.3444], ["H", 0.8333, 0.0, 0.3444], ["H", 0.6667, 0.1667, 0.3444], ["H", 0.8333, 0.5, 0.3444], ["H", 0.0, 0.8333, 0.3444], ["H", 0.0, 0.3333, 0.3444], ["Si", 0.9997, 0.5034, 0.0012], ["Si", 0.1682, 0.8336, 0.0019], ["Si", 0.0048, 0.0004, 0.9982], ["Si", 0.1659, 0.3347, 0.0009], ["Si", 0.3326, 0.6656, 0.0003], ["Si", 0.3391, 0.1676, 0.9992], ["Si", 0.4987, 0.4985, 0.9998], ["Si", 0.664, 0.8295, 0.9993], ["Si", 0.4998, 0.9979, 0.9999], ["Si", 0.6693, 0.338, 0.9992], ["Si", 0.8397, 0.6739, 0.0], ["Si", 0.8363, 0.1675, 0.9995], ["C", 0.1672, 0.6668, 0.0148], ["C", 0.336, 0.0012, 0.0142], ["C", 0.1697, 0.168, 0.0125], ["C", 0.333, 0.4999, 0.0137], ["C", 0.5006, 0.8331, 0.0139], ["C", 0.502, 0.334, 0.0139], ["C", 0.6672, 0.6659, 0.0134], ["C", 0.8352, 0.9995, 0.0122], ["C", 0.6682, 0.1673, 0.012], ["C", 0.8339, 0.5034, 0.0139], ["C", 0.0042, 0.8377, 0.0143], ["C", 0.9995, 0.3338, 0.0143], ["Si", 0.1666, 0.6665, 0.0559], ["Si", 0.334, 0.0005, 0.0556], ["Si", 0.1672, 0.1665, 0.0549], ["Si", 0.3333, 0.5, 0.0554], ["Si", 0.5, 0.8332, 0.0554], ["Si", 0.5004, 0.3335, 0.0553], ["Si", 0.6665, 0.6661, 0.0551], ["Si", 0.8339, 0.9998, 0.0547], ["Si", 0.6667, 0.1666, 0.0549], ["Si", 0.8329, 0.5006, 0.0554], ["Si", 0.0006, 0.8343, 0.0556], ["Si", 0.9997, 0.3331, 0.0557], ["C", 0.1667, 0.5, 0.0692], ["C", 0.3333, 0.8333, 0.0692], ["C", 0.1667, 1.0, 0.0692], ["C", 0.3333, 0.3333, 0.0692], ["C", 0.5, 0.6667, 0.0692], ["C", 0.5, 0.1667, 0.0692], ["C", 0.6667, 0.5, 0.0692], ["C", 0.8333, 0.8333, 0.0692], ["C", 0.6667, 1.0, 0.0692], ["C", 0.8333, 0.3333, 0.0692], ["C", 0.0, 0.6667, 0.0692], ["C", 0.0, 0.1667, 0.0692], ["Si", 0.1667, 0.5, 0.111], ["Si", 0.3333, 0.8333, 0.111], ["Si", 0.1667, 1.0, 0.111], ["Si", 0.3333, 0.3333, 0.111], ["Si", 0.5, 0.6667, 0.111], ["Si", 0.5, 0.1667, 0.111], ["Si", 0.6667, 0.5, 0.111], ["Si", 0.8333, 0.8333, 0.111], ["Si", 0.6667, 1.0, 0.111], ["Si", 0.8333, 0.3333, 0.111], ["Si", 0.0, 0.6667, 0.111], ["Si", 0.0, 0.1667, 0.111], ["C", 0.1667, 0.6667, 0.1249], ["C", 0.3333, 0.0, 0.1249], ["C", 0.1667, 0.1667, 0.1249], ["C", 0.3333, 0.5, 0.1249], ["C", 0.5, 0.8333, 0.1249], ["C", 0.5, 0.3333, 0.1249], ["C", 0.6667, 0.6667, 0.1249], ["C", 0.8333, 0.0, 0.1249], ["C", 0.6667, 0.1667, 0.1249], ["C", 0.8333, 0.5, 0.1249], ["C", 0.0, 0.8333, 0.1249], ["C", 0.0, 0.3333, 0.1249], ["Si", 0.1667, 0.6667, 0.1664], ["Si", 0.3333, 0.0, 0.1664], ["Si", 0.1667, 0.1667, 0.1664], ["Si", 0.3333, 0.5, 0.1664], ["Si", 0.5, 0.8333, 0.1664], ["Si", 0.5, 0.3333, 0.1664], ["Si", 0.6667, 0.6667, 0.1664], ["Si", 0.8333, 0.0, 0.1664], ["Si", 0.6667, 0.1667, 0.1664], ["Si", 0.8333, 0.5, 0.1664], ["Si", 0.0, 0.8333, 0.1664], ["Si", 0.0, 0.3333, 0.1664], ["C", 1.0, 0.5, 0.1802], ["C", 0.1667, 0.8333, 0.1802], ["C", 0.0, 0.0, 0.1802], ["C", 0.1667, 0.3333, 0.1802], ["C", 0.3333, 0.6667, 0.1802], ["C", 0.3333, 0.1667, 0.1802], ["C", 0.5, 0.5, 0.1802], ["C", 0.6667, 0.8333, 0.1802], ["C", 0.5, 1.0, 0.1802], ["C", 0.6667, 0.3333, 0.1802], ["C", 0.8333, 0.6667, 0.1802], ["C", 0.8333, 0.1667, 0.1802], ["Si", 1.0, 0.5, 0.2219], ["Si", 0.1667, 0.8333, 0.2219], ["Si", 0.0, 0.0, 0.2219], ["Si", 0.1667, 0.3333, 0.2219], ["Si", 0.3333, 0.6667, 0.2219], ["Si", 0.3333, 0.1667, 0.2219], ["Si", 0.5, 0.5, 0.2219], ["Si", 0.6667, 0.8333, 0.2219], ["Si", 0.5, 1.0, 0.2219], ["Si", 0.6667, 0.3333, 0.2219], ["Si", 0.8333, 0.6667, 0.2219], ["Si", 0.8333, 0.1667, 0.2219], ["C", 0.1667, 0.6667, 0.2358], ["C", 0.3333, 0.0, 0.2358], ["C", 0.1667, 0.1667, 0.2358], ["C", 0.3333, 0.5, 0.2358], ["C", 0.5, 0.8333, 0.2358], ["C", 0.5, 0.3333, 0.2358], ["C", 0.6667, 0.6667, 0.2358], ["C", 0.8333, 0.0, 0.2358], ["C", 0.6667, 0.1667, 0.2358], ["C", 0.8333, 0.5, 0.2358], ["C", 0.0, 0.8333, 0.2358], ["C", 0.0, 0.3333, 0.2358], ["H", 0.1667, 0.6667, 0.2594], ["H", 0.3333, 0.0, 0.2594], ["H", 0.1667, 0.1667, 0.2594], ["H", 0.3333, 0.5, 0.2594], ["H", 0.5, 0.8333, 0.2594], ["H", 0.5, 0.3333, 0.2594], ["H", 0.6667, 0.6667, 0.2594], ["H", 0.8333, 0.0, 0.2594], ["H", 0.6667, 0.1667, 0.2594], ["H", 0.8333, 0.5, 0.2594], ["H", 0.0, 0.8333, 0.2594], ["H", 0.0, 0.3333, 0.2594], ["Al", 0.4746, 0.4758, 0.7687], ["O", 0.8593, 0.6892, 0.6398], ["O", 0.9975, 0.5032, 0.8635], ["O", 0.1601, 0.7979, 0.6391], ["O", 0.8483, 0.4267, 0.8106], ["Al", 0.3061, 0.4934, 0.6607], ["Al", 0.9167, 0.4737, 0.8988], ["O", 0.1799, 0.8331, 0.9657], ["O", 0.7785, 0.1616, 0.8434], ["O", 0.0232, 0.3956, 0.9126], ["O", 0.6701, 0.3449, 0.963], ["O", 0.0096, 0.9942, 0.7871], ["Y", 0.5115, 0.4531, 0.8713], ["O", 0.1076, 0.1632, 0.8521], ["O", 0.4271, 0.7638, 0.6951], ["Y", 0.5306, 0.1776, 0.9313], ["Y", 0.8045, 0.6127, 0.7279], ["O", 0.3993, 0.2353, 0.8501], ["O", 0.2379, 0.4551, 0.8258], ["O", 0.0106, 0.7302, 0.8268], ["O", 0.6588, 0.8245, 0.9635], ["O", 0.3525, 0.9197, 0.7425], ["Y", 0.3065, 0.3138, 0.9336], ["Y", 0.4869, 0.3277, 0.6714], ["O", 0.2178, 0.1043, 0.9072], ["Al", 0.3597, 0.8242, 0.6624], ["O", 0.1583, 0.0077, 0.7298], ["O", 0.6758, 0.3376, 0.6409], ["O", 0.9113, 0.8896, 0.8973], ["O", 0.3256, 0.6583, 0.6408], ["O", 0.8716, 0.305, 0.689], ["Al", 0.0039, 0.353, 0.9498], ["Y", 0.1537, 0.8869, 0.7696], ["Al", 0.2961, 0.7672, 0.7192], ["O", 0.1477, 0.612, 0.7333], ["Al", 0.9013, 0.5516, 0.8392], ["O", 0.0844, 0.2467, 0.7217], ["Y", 0.0006, 0.1865, 0.6743], ["O", 0.3405, 0.7901, 0.8489], ["O", 0.8416, 0.185, 0.6384], ["Al", 0.3262, 0.8196, 0.9497], ["O", 0.3683, 0.3026, 0.7868], ["Al", 0.8066, 0.2438, 0.8077], ["O", 0.2179, 0.935, 0.8636], ["O", 0.6479, 0.1755, 0.7858], ["Al", 0.3527, 0.9011, 0.8793], ["O", 0.8572, 0.6947, 0.9644], ["O", 0.5518, 0.6201, 0.796], ["Al", 0.2427, 0.4161, 0.7186], ["Al", 0.0055, 0.4779, 0.7077], ["Al", 0.8279, 0.3291, 0.654], ["O", 0.4835, 0.9844, 0.9627], ["Al", 0.7061, 0.1578, 0.8795], ["O", 0.9552, 0.5989, 0.6906], ["Y", 0.0211, 0.5208, 0.7757], ["O", 0.3409, 0.501, 0.7505], ["O", 0.6073, 0.464, 0.7485], ["O", 0.9957, 0.4947, 0.9655], ["O", 0.3404, 0.1736, 0.6414], ["O", 0.8556, 0.179, 0.9622], ["Al", 0.3147, 0.0181, 0.714], ["O", 0.7441, 0.3139, 0.8994], ["Y", 0.1497, 0.2343, 0.8034], ["Y", 0.6833, 0.5474, 0.9369], ["Y", 0.6774, 0.197, 0.7363], ["O", 0.682, 0.8306, 0.6407], ["Y", 0.9489, 0.033, 0.7414], ["O", 0.1639, 0.4767, 0.689], ["Y", 0.6473, 0.8199, 0.7127], ["O", 0.8701, 0.967, 0.6916], ["O", 0.1511, 0.3359, 0.964], ["O", 0.9761, 0.4956, 0.6381], ["Y", 0.3788, 0.6673, 0.8118], ["O", 0.2143, 0.7137, 0.7961], ["O", 0.7333, 0.0339, 0.7338], ["O", 0.3129, 0.426, 0.8916], ["O", 0.7854, 0.0682, 0.8971], ["O", 0.775, 0.7951, 0.7488], ["O", 0.5192, 0.0559, 0.8861], ["O", 0.3518, 0.1688, 0.9631], ["Y", 0.1316, 0.3944, 0.8689], ["O", 0.982, 0.9888, 0.6409], ["Y", 0.0756, 0.8708, 0.9263], ["O", 0.4881, 0.4881, 0.9639], ["Al", 0.8244, 0.8318, 0.6616], ["O", 0.4807, 0.9711, 0.641], ["O", 0.7861, 0.8038, 0.8435], ["Y", 0.8189, 0.9709, 0.936], ["O", 0.7477, 0.5467, 0.8542], ["O", 0.9457, 0.6844, 0.7678], ["O", 0.8711, 0.4176, 0.738], ["O", 0.4677, 0.4951, 0.6401], ["O", 0.1664, 0.3421, 0.6395], ["Al", 0.2369, 0.1109, 0.8686], ["Al", 0.8098, 0.7117, 0.8775], ["O", 0.9068, 0.6358, 0.9051], ["Y", 0.8752, 0.0109, 0.8602], ["O", 0.9676, 0.2693, 0.7905], ["Al", 0.9988, 0.6622, 0.6554], ["O", 0.2893, 0.9894, 0.8077], ["O", 0.3562, 0.4116, 0.6905], ["O", 0.6485, 0.6461, 0.898], ["O", 0.3285, 0.6734, 0.9646], ["O", 0.7284, 0.6911, 0.6894], ["O", 0.2638, 0.8653, 0.6899], ["Al", 0.2048, 0.8244, 0.8294], ["O", 0.0091, 0.9973, 0.9614], ["Y", 0.4708, 0.1965, 0.8076], ["Y", 0.8112, 0.7509, 0.7966], ["O", 0.4819, 0.1754, 0.7063], ["O", 0.2813, 0.8361, 0.914], ["O", 0.5101, 0.352, 0.9125]]}, "definitions": "The barrier for holes is the channel's valence edge less the insulator's, and that for electrons is the insulator's conduction edge less the channel's. By our own rule, the glass's valence edge passes over one filled level for every 20 anions, which in oxides usually puts it 0.2 to 0.7 eV under the highest, and with nitrogen can put it further. Its conduction edge passes over up to as many empty levels that are spread over fewer than ten atoms.", "run_times": ["r²SCAN and HSE06 on the channel's crystal (8 atoms): 8 s on 16 vCPUs (Intel Xeon).", "melt, quench and vibrations of the glass with PET-MAD, 6 runs (110 atoms): 1,494 to 2,301 s each on 4 vCPUs (AMD EPYC).", "r²SCAN relaxation of the glass in the DFT code, 6 runs (110 atoms): 90 to 662 s each on 16 vCPUs (AMD EPYC, Intel Xeon).", "levels of the glass in the DFT code, once with HSE06 and twice with dielectric-dependent PBE0, 6 runs (110 atoms): 173 to 328 s each on 16 vCPUs (AMD EPYC, Intel Xeon).", "melt and quench of the insulator on the channel with PET-MAD, 10 runs (280 atoms): 1,130 to 1,272 s each on 16 vCPUs (AMD EPYC).", "r²SCAN relaxation of the stack in the DFT code, 10 runs (376 atoms): 143 to 517 s each on 16 vCPUs (AMD EPYC, Intel Xeon)."]}